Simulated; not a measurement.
{"formula": "Pd3Ag2As2", "space_group": "C2/m", "property": "relaxed structure and formation energy", "method": {"name": "r²SCAN", "program": "dft", "known_error": "On compounds other than oxides and halides in our tests, it missed measured formation enthalpies by 0.06 eV per atom and volumes by 1.6% on average. Its competing phases and elements may have used any of our builds. Put on one zero, their energies agreed within 0.13 meV per atom in nine of ten, but about one magnetic run in fifty ended in another state."}, "notes": ["A learned potential took the relaxation's first steps, and DFT finished it. No distortion of lower symmetry was looked for, except any that an order of spins or orbitals brings, so the crystal may be unstable against one.", "The hull is built from a list of measured and predicted phases of these elements, in the same method. Most of those were relaxed by a learned potential and then loosely by DFT, which in a few left the potential's cell as it was.", "In our tests the cohesive energies of 22 transition metals missed by 0.4 eV per atom on average, and a compound carries its elements' errors in proportion.", "The states at the Fermi level are averaged over about 0.1 eV.", "A label such as Pd1 counts that element's sites, in the structure's order.", "The formation energy is relative to fcc Pd (ferromagnetic in r²SCAN, unlike the real metal; the moments lower that metal by about 10 meV per Pd atom), fcc Ag and black As (not its usual form).", "Our list of phases has no other structure of this formula, so none was compared."], "values": {"formation_energy_eV_per_atom": -0.197, "energy_above_hull_meV_per_atom": 66, "cohesive_energy_eV_per_atom": 3.59, "band_gap_eV": 0.0, "states_at_fermi_level_per_eV_per_atom": 0.31, "unenhanced_sommerfeld_coefficient_mJ_per_K2_per_mol_of_atoms": 0.73, "density_g_per_cm3": 9.57, "volume_Å3_per_atom": 16.97, "magnetic_order": "none", "dimensions_of_bonding": 3, "is_polar": false, "nearest_neighbours_Å": {"Pd–As": 2.52, "Pd–Ag": 2.83}, "neighbours": {"Pd1": "4 As at 2.58 Å, 2 Pd at 2.84 Å and 4 Ag at 2.93 Å", "Pd2": "3 As (1 at 2.52 and 2 at 2.54 Å), 4 Ag (2 at 2.83 and 2 at 2.86 Å) and 5 Pd (1 at 2.84, 2 at 2.94 and 2 at 3.17 Å)", "Ag": "6 Pd (2 at 2.83, 2 at 2.86 and 2 at 2.93 Å), 3 As at 3.00 Å and 3 Ag (1 at 3.09 and 2 at 3.17 Å) [1 more As at 3.37 Å]", "As": "5 Pd (1 at 2.52, 2 at 2.54 and 2 at 2.58 Å) and 3 Ag at 3.00 Å"}, "lowest_mixture_of_other_formulas": [{"formula": "Pd7As3", "space_group": "R-3", "share_of_atoms": 0.519, "formation_energy_eV_per_atom": -0.376, "structure_is_by_analogy": true}, {"formula": "Ag", "share_of_atoms": 0.286}, {"formula": "PdAs2", "space_group": "Pa-3", "share_of_atoms": 0.195, "formation_energy_eV_per_atom": -0.345, "structure_is_from": "the Materials Project"}], "energy_above_that_mixture_meV_per_atom": 66}, "structure": {"cell": {"a": 11.727, "b": 3.169, "c": 7.022, "beta": 114.47}, "sites": [["Pd", "2a", 0, 0, 0], ["Pd", "4i", 0.1349, 0, 0.4421], ["Ag", "4i", 0.4129, 0, 0.2643], ["As", "4i", 0.3165, 0, 0.7965]], "relaxed_in": "r²SCAN", "before_relaxation": {"source": "a calculated one from the Alexandria database", "space_group": "C2/m", "cell": {"a": 11.858, "b": 3.158, "c": 7.13, "beta": 114.45}, "sites": [["Pd", "2a", 0, 0, 0], ["Pd", "4i", 0.1357, 0, 0.4416], ["Ag", "4i", 0.4126, 0, 0.2632], ["As", "4i", 0.3143, 0, 0.7975]]}}, "notes_on_the_results": {"notes": ["Through its 4 As, Pd1 shares edges with 4 Pd and 2 Ag, and corners with 8 Pd (Pd–As–Pd 113 to 136°) and 8 Ag. Through its 3 As, Pd2 shares edges with 3 Pd and 1 Ag, and corners with 6 Pd (Pd–As–Pd 77 to 136°) and 7 Ag. Through its 3 As, Ag shares edges with 2 Pd and 2 Ag, and corners with 11 Pd and 2 Ag (Ag–As–Ag 64°).", "No lower state came from starting with parallel spins."]}, "run_times": {"relaxation_and_ground_state": ["The learned potential PET-MAD, first guess at the structure, which DFT may not use (7 atoms): 14 s on 4 vCPUs (AMD EPYC).", "r²SCAN single point, 4 runs (7 atoms): from 15 s (96 k-points, spin-polarised) to 26 s (300 k-points, spin-polarised, light settings) on 4 vCPUs (AMD EPYC), summing to 80 s.", "r²SCAN single point (7 atoms, 756 k-points): 12 s on 16 vCPUs (AMD EPYC).", "r²SCAN relaxation, 2 runs (7 atoms, 6 steps): 20 s (384 k-points) and 25 s (756 k-points) on 16 vCPUs (AMD EPYC).", "r²SCAN single point with band energies (7 atoms, 432 k-points, bands at 482 k-points): 13 s on 16 vCPUs (AMD EPYC).", "Together these used 25 vCPU-minutes."]}}